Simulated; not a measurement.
{"series": "Capture at the (0/-1) level of F_O in Hf₀.₅Zr₀.₅O₂ in hafnia's polar orthorhombic form, with Hf and Zr in alternate (001) planes, alone and with a neighbouring defect", "what_changes": "the neighbour", "about": "These values are gathered from the members' own records, and the series may have further members that aren't given here. A pair of members is compared in the methods that have both. The methods disagree on it if two put it in opposite orders, each by more than any stated margin, and it's otherwise too close to tell if one is within that margin. Signs are counted likewise. A percentage is null where the mean size is within the margin. Agreement between methods doesn't show that they're right.", "quantities": [{"quantity": "the level above the valence band, in eV", "methods_and_checks": ["DFT, in supercells of 120 to 224 sites, with the screened hybrid HSE06, r²SCAN with 1/ε∞ of exact exchange (DD-r²SCAN), the middle-range hybrid HISS and plain r²SCAN. Each has its own band edges and its own curves, along the line between the two charges' minima. A small v is a vacancy. HSE06's levels passed their lab check, missing 55 measured ones, mostly in Si, Ge and GaN, by 0.13 eV on average (10% of the gap), while HISS's and r²SCAN's failed it. HSE06's differences within a host missed by 0.14 eV, nearly their own mean size, its only three in oxides were about 0.4 eV too shallow, and no gate oxide or silicon nitride was checked."], "members": [{"member": "F_O", "note": "It lies on site 1 of O's 4 kinds (1 Hf and 2 Zr at a mean 2.11 Å in the crystal). Its own record has further notes. It's outside the gap in r²SCAN.", "HSE06": 5.33, "DD-r²SCAN": 5.81, "HISS": 6.2, "r²SCAN": 4.52}, {"member": "F_O–v_Hf", "note": "It lies on site 1 of O's 4 kinds (1 Hf and 2 Zr at a mean 2.11 Å in the crystal). -1 is never the stable charge.", "HSE06": 1.76, "DD-r²SCAN": 2.1, "HISS": 2.27, "r²SCAN": 0.97}, {"member": "F_O–v_O", "note": "It lies on site 1 of O's 4 kinds (1 Hf and 2 Zr at a mean 2.11 Å in the crystal) and site 3 of O's 4 kinds (2 Hf and 2 Zr at a mean 2.19 Å in the crystal). -1 is never the stable charge.", "HSE06": 5.09, "DD-r²SCAN": 5.53, "HISS": 5.83, "r²SCAN": 4.28}, {"member": "F_O–v_Zr", "note": "It lies on site 2 of O's 4 kinds (2 Hf and 1 Zr at a mean 2.11 Å in the crystal).", "HSE06": 1.71, "DD-r²SCAN": 2.04, "HISS": 2.22, "r²SCAN": 0.93}, {"member": "F_O–H_i", "note": "It lies on site 1 of O's 4 kinds (1 Hf and 2 Zr at a mean 2.11 Å in the crystal). -1 is never the stable charge.", "HSE06": 5.19, "DD-r²SCAN": 5.54, "HISS": 5.8, "r²SCAN": 4.33}, {"member": "C_O–F_O", "note": "It lies on site 1 of O's 4 kinds (1 Hf and 2 Zr at a mean 2.11 Å in the crystal) and site 4 of O's 4 kinds (2 Hf and 2 Zr at a mean 2.19 Å in the crystal). 0 is never the stable charge. Its own record has further notes.", "HSE06": 2.81, "DD-r²SCAN": 3.26, "HISS": 3.52, "r²SCAN": 2.1}, {"member": "F_O–N_O", "note": "It lies on site 1 of O's 4 kinds (1 Hf and 2 Zr at a mean 2.11 Å in the crystal) and site 4 of O's 4 kinds (2 Hf and 2 Zr at a mean 2.19 Å in the crystal). It's outside the gap in r²SCAN.", "HSE06": 5.37, "DD-r²SCAN": 5.78, "HISS": 6.06, "r²SCAN": 4.52}, {"member": "F_O–O_i", "note": "It lies on site 2 of O's 4 kinds (2 Hf and 1 Zr at a mean 2.11 Å in the crystal). 0 is never the stable charge. Its own record has further notes. In F_O–O_i(0), F has left its site. In F_O–O_i(-1), F has left its site.", "HSE06": 1.4, "DD-r²SCAN": 1.76, "HISS": 1.87}, {"member": "F_O–F_O", "note": "It lies on site 1 of O's 4 kinds (1 Hf and 2 Zr at a mean 2.11 Å in the crystal) and site 1 of O's 4 kinds (1 Hf and 2 Zr at a mean 2.11 Å in the crystal). 0 is never the stable charge. -1 is never the stable charge. Its own record has further notes.", "HSE06": 5.15, "DD-r²SCAN": 5.46, "HISS": 5.83, "r²SCAN": 4.27}, {"member": "F_O–Mg_Hf", "note": "It lies on site 2 of O's 4 kinds (2 Hf and 1 Zr at a mean 2.11 Å in the crystal). 0 is never the stable charge. Its own record has further notes.", "HSE06": 0.76, "DD-r²SCAN": 1.18, "r²SCAN": 0.09}, {"member": "Al_Hf–F_O", "note": "It lies on site 2 of O's 4 kinds (2 Hf and 1 Zr at a mean 2.11 Å in the crystal). Its own record has further notes. It's outside the gap in r²SCAN.", "HSE06": 5.41, "DD-r²SCAN": 5.81, "HISS": 6.09, "r²SCAN": 4.57}, {"member": "Al_Zr–F_O", "note": "It lies on site 1 of O's 4 kinds (1 Hf and 2 Zr at a mean 2.11 Å in the crystal). Its own record has further notes. It's outside the gap in r²SCAN.", "HSE06": 5.41, "DD-r²SCAN": 5.79, "HISS": 6.09, "r²SCAN": 4.55}, {"member": "F_O–Sc_Hf", "note": "It lies on site 2 of O's 4 kinds (2 Hf and 1 Zr at a mean 2.11 Å in the crystal). -1 is never the stable charge. Its own record has further notes.", "HSE06": 5.46, "DD-r²SCAN": 5.86, "HISS": 6.15}, {"member": "F_O–Ti_Hf", "note": "It lies on site 2 of O's 4 kinds (2 Hf and 1 Zr at a mean 2.11 Å in the crystal).", "HSE06": 4.82, "DD-r²SCAN": 5.1, "HISS": 5.35, "r²SCAN": 3.98}, {"member": "F_O–Ga_Hf", "note": "It lies on site 2 of O's 4 kinds (2 Hf and 1 Zr at a mean 2.11 Å in the crystal). -1 is never the stable charge.", "HSE06": 5.21, "DD-r²SCAN": 5.64, "HISS": 5.94, "r²SCAN": 4.39}, {"member": "F_O–Sr_Hf", "note": "It lies on site 2 of O's 4 kinds (2 Hf and 1 Zr at a mean 2.11 Å in the crystal). 0 is never the stable charge.", "HSE06": 0.82, "DD-r²SCAN": 1.17, "HISS": 1.22, "r²SCAN": 0.21}, {"member": "F_O–La_Hf", "note": "It lies on site 1 of O's 4 kinds (1 Hf and 2 Zr at a mean 2.11 Å in the crystal). Its own record has further notes.", "HSE06": 5.24, "DD-r²SCAN": 5.63, "HISS": 5.94, "r²SCAN": 4.4}, {"member": "F_O–La_Zr", "note": "It lies on site 1 of O's 4 kinds (1 Hf and 2 Zr at a mean 2.11 Å in the crystal). -1 is never the stable charge if another defect of the same atoms counts at -2. Its own record has further notes. It's outside the gap in r²SCAN.", "HSE06": 5.32, "DD-r²SCAN": 5.71, "HISS": 5.99, "r²SCAN": 4.48}, {"member": "F_O–W_Hf", "note": "It lies on site 2 of O's 4 kinds (2 Hf and 1 Zr at a mean 2.11 Å in the crystal).", "HSE06": 4.76, "DD-r²SCAN": 5.22, "HISS": 5.6, "r²SCAN": 3.88}]}, {"quantity": "the mean of the two charges' relaxation energies, in eV", "methods_and_checks": ["DFT, in supercells of 120 to 224 sites, with the screened hybrid HSE06, r²SCAN with 1/ε∞ of exact exchange (DD-r²SCAN), the middle-range hybrid HISS and plain r²SCAN. Each has its own band edges and its own curves, along the line between the two charges' minima. A small v is a vacancy. These missed their lab check: 20 in HSE06, mostly in GaN, were too large by 0.17 eV on average (53% of their mean), as an offset and not a factor, though changes within a host were good to 28%."], "members": [{"member": "F_O", "note": "It lies on site 1 of O's 4 kinds (1 Hf and 2 Zr at a mean 2.11 Å in the crystal). Its own record has further notes. HISS's and r²SCAN's rest on an extended curve."}, {"member": "F_O–v_Hf", "note": "It lies on site 1 of O's 4 kinds (1 Hf and 2 Zr at a mean 2.11 Å in the crystal). -1 is never the stable charge. r²SCAN's rests on an extended curve.", "HSE06": 1.55, "DD-r²SCAN": 1.59, "HISS": 1.68}, {"member": "F_O–v_O", "note": "It lies on site 1 of O's 4 kinds (1 Hf and 2 Zr at a mean 2.11 Å in the crystal) and site 3 of O's 4 kinds (2 Hf and 2 Zr at a mean 2.19 Å in the crystal). -1 is never the stable charge. r²SCAN's rests on an extended curve.", "HSE06": 0.74, "DD-r²SCAN": 0.76, "HISS": 0.8, "r²SCAN": 0.63}, {"member": "F_O–v_Zr", "note": "It lies on site 2 of O's 4 kinds (2 Hf and 1 Zr at a mean 2.11 Å in the crystal). r²SCAN's rests on an extended curve.", "HSE06": 1.55, "DD-r²SCAN": 1.59, "HISS": 1.68}, {"member": "F_O–H_i", "note": "It lies on site 1 of O's 4 kinds (1 Hf and 2 Zr at a mean 2.11 Å in the crystal). -1 is never the stable charge. HSE06's, DD-r²SCAN's, HISS's and r²SCAN's rest on an extended curve.", "DD-r²SCAN": 0.91, "r²SCAN": 0.84}, {"member": "C_O–F_O", "note": "It lies on site 1 of O's 4 kinds (1 Hf and 2 Zr at a mean 2.11 Å in the crystal) and site 4 of O's 4 kinds (2 Hf and 2 Zr at a mean 2.19 Å in the crystal). 0 is never the stable charge. Its own record has further notes.", "DD-r²SCAN": 1.05, "HISS": 1.1, "r²SCAN": 0.95}, {"member": "F_O–N_O", "note": "It lies on site 1 of O's 4 kinds (1 Hf and 2 Zr at a mean 2.11 Å in the crystal) and site 4 of O's 4 kinds (2 Hf and 2 Zr at a mean 2.19 Å in the crystal). HSE06's, DD-r²SCAN's, HISS's and r²SCAN's rest on an extended curve.", "HSE06": 0.92, "DD-r²SCAN": 0.97, "HISS": 0.97}, {"member": "F_O–O_i", "note": "It lies on site 2 of O's 4 kinds (2 Hf and 1 Zr at a mean 2.11 Å in the crystal). 0 is never the stable charge. Its own record has further notes. In F_O–O_i(0), F has left its site. In F_O–O_i(-1), F has left its site. r²SCAN's rests on an extended curve.", "HSE06": 1.55, "DD-r²SCAN": 1.59, "HISS": 1.7, "r²SCAN": 1.39}, {"member": "F_O–F_O", "note": "It lies on site 1 of O's 4 kinds (1 Hf and 2 Zr at a mean 2.11 Å in the crystal) and site 1 of O's 4 kinds (1 Hf and 2 Zr at a mean 2.11 Å in the crystal). 0 is never the stable charge. -1 is never the stable charge. Its own record has further notes. HSE06's, DD-r²SCAN's, HISS's and r²SCAN's rest on an extended curve."}, {"member": "F_O–Mg_Hf", "note": "It lies on site 2 of O's 4 kinds (2 Hf and 1 Zr at a mean 2.11 Å in the crystal). 0 is never the stable charge. Its own record has further notes. HSE06's, DD-r²SCAN's and r²SCAN's rest on an extended curve.", "HSE06": 1.27, "DD-r²SCAN": 1.37, "HISS": 1.5}, {"member": "Al_Hf–F_O", "note": "It lies on site 2 of O's 4 kinds (2 Hf and 1 Zr at a mean 2.11 Å in the crystal). Its own record has further notes. HSE06's, DD-r²SCAN's, HISS's and r²SCAN's rest on an extended curve.", "HSE06": 0.92}, {"member": "Al_Zr–F_O", "note": "It lies on site 1 of O's 4 kinds (1 Hf and 2 Zr at a mean 2.11 Å in the crystal). Its own record has further notes. HSE06's, DD-r²SCAN's, HISS's and r²SCAN's rest on an extended curve.", "DD-r²SCAN": 1.06, "HISS": 1.05}, {"member": "F_O–Sc_Hf", "note": "It lies on site 2 of O's 4 kinds (2 Hf and 1 Zr at a mean 2.11 Å in the crystal). -1 is never the stable charge. Its own record has further notes. HSE06's, DD-r²SCAN's and HISS's rest on an extended curve.", "HSE06": 0.86, "DD-r²SCAN": 0.93, "HISS": 0.94}, {"member": "F_O–Ti_Hf", "note": "It lies on site 2 of O's 4 kinds (2 Hf and 1 Zr at a mean 2.11 Å in the crystal). r²SCAN's rests on an extended curve.", "HSE06": 0.93, "HISS": 1.09, "r²SCAN": 0.71}, {"member": "F_O–Ga_Hf", "note": "It lies on site 2 of O's 4 kinds (2 Hf and 1 Zr at a mean 2.11 Å in the crystal). -1 is never the stable charge. HSE06's, DD-r²SCAN's, HISS's and r²SCAN's rest on an extended curve.", "HSE06": 1.36, "DD-r²SCAN": 1.48}, {"member": "F_O–Sr_Hf", "note": "It lies on site 2 of O's 4 kinds (2 Hf and 1 Zr at a mean 2.11 Å in the crystal). 0 is never the stable charge. HSE06's, DD-r²SCAN's, HISS's and r²SCAN's rest on an extended curve.", "HSE06": 1.33, "DD-r²SCAN": 1.39, "HISS": 1.5}, {"member": "F_O–La_Hf", "note": "It lies on site 1 of O's 4 kinds (1 Hf and 2 Zr at a mean 2.11 Å in the crystal). Its own record has further notes. HSE06's, DD-r²SCAN's, HISS's and r²SCAN's rest on an extended curve.", "HSE06": 1.01}, {"member": "F_O–La_Zr", "note": "It lies on site 1 of O's 4 kinds (1 Hf and 2 Zr at a mean 2.11 Å in the crystal). -1 is never the stable charge if another defect of the same atoms counts at -2. Its own record has further notes. HSE06's, DD-r²SCAN's, HISS's and r²SCAN's rest on an extended curve.", "HSE06": 0.93, "DD-r²SCAN": 0.96}, {"member": "F_O–W_Hf", "note": "It lies on site 2 of O's 4 kinds (2 Hf and 1 Zr at a mean 2.11 Å in the crystal). HSE06's, DD-r²SCAN's, HISS's and r²SCAN's rest on an extended curve.", "DD-r²SCAN": 1.19, "HISS": 1.24}]}, {"quantity": "the classical barrier to capturing an electron, in eV, where the level is in the gap and the curves give one under 2.5", "methods_and_checks": ["DFT, in supercells of 120 to 224 sites, with the screened hybrid HSE06, r²SCAN with 1/ε∞ of exact exchange (DD-r²SCAN), the middle-range hybrid HISS and plain r²SCAN. Each has its own band edges and its own curves, along the line between the two charges' minima. A small v is a vacancy. These missed their lab check: half of 16 in HSE06 were 0.12 to 2.3 eV where the measured activation energy is under 0.09, so a high one doesn't show that the real capture is slow."], "members": [{"member": "F_O", "note": "It lies on site 1 of O's 4 kinds (1 Hf and 2 Zr at a mean 2.11 Å in the crystal). Its own record has further notes.", "DD-r²SCAN": 0.09}, {"member": "F_O–v_Hf", "note": "It lies on site 1 of O's 4 kinds (1 Hf and 2 Zr at a mean 2.11 Å in the crystal). -1 is never the stable charge."}, {"member": "F_O–v_O", "note": "It lies on site 1 of O's 4 kinds (1 Hf and 2 Zr at a mean 2.11 Å in the crystal) and site 3 of O's 4 kinds (2 Hf and 2 Zr at a mean 2.19 Å in the crystal). -1 is never the stable charge. DD-r²SCAN's rests on an extended curve.", "HSE06": 0.01, "DD-r²SCAN": 0.0, "HISS": 0.0, "r²SCAN": 0.08}, {"member": "F_O–v_Zr", "note": "It lies on site 2 of O's 4 kinds (2 Hf and 1 Zr at a mean 2.11 Å in the crystal)."}, {"member": "F_O–H_i", "note": "It lies on site 1 of O's 4 kinds (1 Hf and 2 Zr at a mean 2.11 Å in the crystal). -1 is never the stable charge. HSE06's, DD-r²SCAN's, HISS's and r²SCAN's rest on an extended curve.", "HSE06": 0.06, "DD-r²SCAN": 0.0, "HISS": 0.02}, {"member": "C_O–F_O", "note": "It lies on site 1 of O's 4 kinds (1 Hf and 2 Zr at a mean 2.11 Å in the crystal) and site 4 of O's 4 kinds (2 Hf and 2 Zr at a mean 2.19 Å in the crystal). 0 is never the stable charge. Its own record has further notes."}, {"member": "F_O–N_O", "note": "It lies on site 1 of O's 4 kinds (1 Hf and 2 Zr at a mean 2.11 Å in the crystal) and site 4 of O's 4 kinds (2 Hf and 2 Zr at a mean 2.19 Å in the crystal). HSE06's, DD-r²SCAN's and HISS's rest on an extended curve.", "DD-r²SCAN": 0.03, "HISS": 0.07}, {"member": "F_O–O_i", "note": "It lies on site 2 of O's 4 kinds (2 Hf and 1 Zr at a mean 2.11 Å in the crystal). 0 is never the stable charge. Its own record has further notes. In F_O–O_i(0), F has left its site. In F_O–O_i(-1), F has left its site. HSE06's rests on an extended curve."}, {"member": "F_O–F_O", "note": "It lies on site 1 of O's 4 kinds (1 Hf and 2 Zr at a mean 2.11 Å in the crystal) and site 1 of O's 4 kinds (1 Hf and 2 Zr at a mean 2.11 Å in the crystal). 0 is never the stable charge. -1 is never the stable charge. Its own record has further notes. HSE06's, DD-r²SCAN's, HISS's and r²SCAN's rest on an extended curve."}, {"member": "F_O–Mg_Hf", "note": "It lies on site 2 of O's 4 kinds (2 Hf and 1 Zr at a mean 2.11 Å in the crystal). 0 is never the stable charge. Its own record has further notes."}, {"member": "Al_Hf–F_O", "note": "It lies on site 2 of O's 4 kinds (2 Hf and 1 Zr at a mean 2.11 Å in the crystal). Its own record has further notes. HSE06's and DD-r²SCAN's rest on an extended curve.", "DD-r²SCAN": 0.04, "HISS": 0.08}, {"member": "Al_Zr–F_O", "note": "It lies on site 1 of O's 4 kinds (1 Hf and 2 Zr at a mean 2.11 Å in the crystal). Its own record has further notes. HSE06's and DD-r²SCAN's rest on an extended curve.", "DD-r²SCAN": 0.06}, {"member": "F_O–Sc_Hf", "note": "It lies on site 2 of O's 4 kinds (2 Hf and 1 Zr at a mean 2.11 Å in the crystal). -1 is never the stable charge. Its own record has further notes. HSE06's and DD-r²SCAN's rest on an extended curve.", "DD-r²SCAN": 0.04, "HISS": 0.09}, {"member": "F_O–Ti_Hf", "note": "It lies on site 2 of O's 4 kinds (2 Hf and 1 Zr at a mean 2.11 Å in the crystal). DD-r²SCAN's, HISS's and r²SCAN's rest on an extended curve.", "HSE06": 0.0, "DD-r²SCAN": 0.02, "HISS": 0.0, "r²SCAN": 0.01}, {"member": "F_O–Ga_Hf", "note": "It lies on site 2 of O's 4 kinds (2 Hf and 1 Zr at a mean 2.11 Å in the crystal). -1 is never the stable charge. HSE06's, DD-r²SCAN's, HISS's and r²SCAN's rest on an extended curve."}, {"member": "F_O–Sr_Hf", "note": "It lies on site 2 of O's 4 kinds (2 Hf and 1 Zr at a mean 2.11 Å in the crystal). 0 is never the stable charge."}, {"member": "F_O–La_Hf", "note": "It lies on site 1 of O's 4 kinds (1 Hf and 2 Zr at a mean 2.11 Å in the crystal). Its own record has further notes. HSE06's, DD-r²SCAN's, HISS's and r²SCAN's rest on an extended curve.", "HSE06": 0.08, "DD-r²SCAN": 0.01, "HISS": 0.04}, {"member": "F_O–La_Zr", "note": "It lies on site 1 of O's 4 kinds (1 Hf and 2 Zr at a mean 2.11 Å in the crystal). -1 is never the stable charge if another defect of the same atoms counts at -2. Its own record has further notes. HSE06's, DD-r²SCAN's and HISS's rest on an extended curve.", "HSE06": 0.09, "DD-r²SCAN": 0.02, "HISS": 0.05}, {"member": "F_O–W_Hf", "note": "It lies on site 2 of O's 4 kinds (2 Hf and 1 Zr at a mean 2.11 Å in the crystal). HSE06's, DD-r²SCAN's, HISS's and r²SCAN's rest on an extended curve.", "HSE06": 0.01, "DD-r²SCAN": 0.0, "HISS": 0.02, "r²SCAN": 0.04}]}, {"quantity": "the classical barrier to capturing a hole, in eV, where the level is in the gap and the curves give one under 2.5", "methods_and_checks": ["DFT, in supercells of 120 to 224 sites, with the screened hybrid HSE06, r²SCAN with 1/ε∞ of exact exchange (DD-r²SCAN), the middle-range hybrid HISS and plain r²SCAN. Each has its own band edges and its own curves, along the line between the two charges' minima. A small v is a vacancy. These missed their lab check: half of 16 in HSE06 were 0.12 to 2.3 eV where the measured activation energy is under 0.09, so a high one doesn't show that the real capture is slow."], "members": [{"member": "F_O", "note": "It lies on site 1 of O's 4 kinds (1 Hf and 2 Zr at a mean 2.11 Å in the crystal). Its own record has further notes. HSE06's is over 2.5."}, {"member": "F_O–v_Hf", "note": "It lies on site 1 of O's 4 kinds (1 Hf and 2 Zr at a mean 2.11 Å in the crystal). -1 is never the stable charge. HSE06's, DD-r²SCAN's, HISS's and r²SCAN's rest on an extended curve.", "HSE06": 0.01, "DD-r²SCAN": 0.06, "HISS": 0.06, "r²SCAN": 0.01}, {"member": "F_O–v_O", "note": "It lies on site 1 of O's 4 kinds (1 Hf and 2 Zr at a mean 2.11 Å in the crystal) and site 3 of O's 4 kinds (2 Hf and 2 Zr at a mean 2.19 Å in the crystal). -1 is never the stable charge. HSE06's is over 2.5."}, {"member": "F_O–v_Zr", "note": "It lies on site 2 of O's 4 kinds (2 Hf and 1 Zr at a mean 2.11 Å in the crystal). HSE06's, DD-r²SCAN's, HISS's and r²SCAN's rest on an extended curve.", "HSE06": 0.01, "DD-r²SCAN": 0.05, "HISS": 0.06, "r²SCAN": 0.01}, {"member": "F_O–H_i", "note": "It lies on site 1 of O's 4 kinds (1 Hf and 2 Zr at a mean 2.11 Å in the crystal). -1 is never the stable charge. HSE06's is over 2.5."}, {"member": "C_O–F_O", "note": "It lies on site 1 of O's 4 kinds (1 Hf and 2 Zr at a mean 2.11 Å in the crystal) and site 4 of O's 4 kinds (2 Hf and 2 Zr at a mean 2.19 Å in the crystal). 0 is never the stable charge. Its own record has further notes. HSE06's, DD-r²SCAN's, HISS's and r²SCAN's rest on an extended curve."}, {"member": "F_O–N_O", "note": "It lies on site 1 of O's 4 kinds (1 Hf and 2 Zr at a mean 2.11 Å in the crystal) and site 4 of O's 4 kinds (2 Hf and 2 Zr at a mean 2.19 Å in the crystal). HSE06's is over 2.5."}, {"member": "F_O–O_i", "note": "It lies on site 2 of O's 4 kinds (2 Hf and 1 Zr at a mean 2.11 Å in the crystal). 0 is never the stable charge. Its own record has further notes. In F_O–O_i(0), F has left its site. In F_O–O_i(-1), F has left its site. DD-r²SCAN's and r²SCAN's rest on an extended curve.", "HSE06": 0.0, "DD-r²SCAN": 0.03, "HISS": 0.02, "r²SCAN": 0.06}, {"member": "F_O–F_O", "note": "It lies on site 1 of O's 4 kinds (1 Hf and 2 Zr at a mean 2.11 Å in the crystal) and site 1 of O's 4 kinds (1 Hf and 2 Zr at a mean 2.11 Å in the crystal). 0 is never the stable charge. -1 is never the stable charge. Its own record has further notes. HSE06's is over 2.5."}, {"member": "F_O–Mg_Hf", "note": "It lies on site 2 of O's 4 kinds (2 Hf and 1 Zr at a mean 2.11 Å in the crystal). 0 is never the stable charge. Its own record has further notes. HSE06's, DD-r²SCAN's and r²SCAN's rest on an extended curve.", "HSE06": 0.04, "DD-r²SCAN": 0.0, "HISS": 0.0}, {"member": "Al_Hf–F_O", "note": "It lies on site 2 of O's 4 kinds (2 Hf and 1 Zr at a mean 2.11 Å in the crystal). Its own record has further notes. HSE06's is over 2.5."}, {"member": "Al_Zr–F_O", "note": "It lies on site 1 of O's 4 kinds (1 Hf and 2 Zr at a mean 2.11 Å in the crystal). Its own record has further notes. HSE06's is over 2.5."}, {"member": "F_O–Sc_Hf", "note": "It lies on site 2 of O's 4 kinds (2 Hf and 1 Zr at a mean 2.11 Å in the crystal). -1 is never the stable charge. Its own record has further notes. HSE06's is over 2.5."}, {"member": "F_O–Ti_Hf", "note": "It lies on site 2 of O's 4 kinds (2 Hf and 1 Zr at a mean 2.11 Å in the crystal). HSE06's is over 2.5."}, {"member": "F_O–Ga_Hf", "note": "It lies on site 2 of O's 4 kinds (2 Hf and 1 Zr at a mean 2.11 Å in the crystal). -1 is never the stable charge. HSE06's is over 2.5."}, {"member": "F_O–Sr_Hf", "note": "It lies on site 2 of O's 4 kinds (2 Hf and 1 Zr at a mean 2.11 Å in the crystal). 0 is never the stable charge. HSE06's, DD-r²SCAN's, HISS's and r²SCAN's rest on an extended curve.", "HSE06": 0.03, "DD-r²SCAN": 0.0, "HISS": 0.0}, {"member": "F_O–La_Hf", "note": "It lies on site 1 of O's 4 kinds (1 Hf and 2 Zr at a mean 2.11 Å in the crystal). Its own record has further notes. HSE06's is over 2.5."}, {"member": "F_O–La_Zr", "note": "It lies on site 1 of O's 4 kinds (1 Hf and 2 Zr at a mean 2.11 Å in the crystal). -1 is never the stable charge if another defect of the same atoms counts at -2. Its own record has further notes. HSE06's is over 2.5."}, {"member": "F_O–W_Hf", "note": "It lies on site 2 of O's 4 kinds (2 Hf and 1 Zr at a mean 2.11 Å in the crystal). HSE06's is over 2.5."}]}]}